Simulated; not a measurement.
{"formula": "Cu2HgGeS4", "space_group": "Pmn2_1", "property": "point defect", "of": {"defect": "Mg on Cu's site"}, "method": {"name": "r²SCAN supercell at one k-point, searched from several starting structures in PBEsol, corrected for its size, and set against HSE06's band edges", "program": "VASP 6.6.1, with our DFT code for the band edges and the permittivity, and pydefect 0.10.1 for the correction", "known_error": "Twenty donors' levels were 0.15 eV from measured ones on average, but the seven deeper than 0.1 eV were 0.4 off and the worst 1.4; formation energies were 0.5 eV off for Schottky and Frenkel pairs, nearly all in halides, and a like calculation of neutral oxygen vacancies was 0.8 eV off."}, "notes": ["Only the nearest neighbours are listed, so longer bonds may be left out.", "The remaining notes are on the crystal's structure and ground state.", "r²SCAN puts Cu's and Ag's filled d levels too high, so such a compound's gap is typically 0.6 to 1.1 eV too narrow, and can close."], "caution": "Some of these results are doubtful; see the notes after them.", "values": {"host_band_gap_eV": 1.19, "stable_charges": [1, 0], "further_charges_may_be_stable": true, "transition_levels": [{"charges": "+1/0", "above_valence_band_eV": 1.18, "below_conduction_band_eV": 0.01, "kind": "shallow donor"}], "formation_energy_with_fermi_level_at_valence_band_top_eV": {"+1": -0.1, "0": 1.07}, "formation_energy_with_fermi_level_in_mid_gap_eV": 0.49, "growth_for_these_energies": {"favours_the_defect": "most", "chemical_potentials_from_elements_at_0_K_eV": {"Mg": -3.0, "Cu": -0.43}, "in_equilibrium_with": ["elemental Hg", "solid GeS₂ from the Materials Project", "solid HgS from the Materials Project", "solid Cu₅Ge₂S₇ (structure by analogy)", "solid Mg₂GeS₄ from the Materials Project"]}}, "structure": {"cell": {"a": 7.704, "b": 6.544, "c": 6.316}, "sites": [["Cu", "4b", 0.2495, 0.1698, 0], ["Hg", "2a", 0, 0.3448, 0.4947], ["Ge", "2a", 0, 0.6776, 0.0033], ["S", "2a", 0, 0.3432, 0.091], ["S", "2a", 0, 0.7088, 0.6479], ["S", "4b", 0.2297, 0.8446, 0.1382]], "relaxed_in": "r²SCAN", "starting_structure": "a calculated one from the Materials Project"}, "ground_state": {"method": "r²SCAN", "program": "our DFT code", "energy_above_hull_meV_per_atom": 1, "magnetic_order": "none"}, "notes_on_the_results": {"notes": ["Charges from +1 to −1 were calculated, in a supercell of 64 atoms whose images lie 11.9 Å apart. There, at one mean-value k-point, away from Γ, VASP relaxed ten defect structures with PBEsol, and then, with r²SCAN, the best at each charge that the defect held. A relaxation stops, often at its first step in the second functional, once it is predicted to gain under 4 meV more in the first or 8 meV in the second, and that gain is counted. One that runs out of steps may have up to 50 meV left. The size correction (after Kumagai and Oba) uses a static permittivity of 11.6 to 15.2 by axis, from our DFT code's perturbation theory with r²SCAN. That functional gives this crystal a direct gap of only 0.36 eV, so the permittivity is a rough one, from a coarse k-mesh that avoids the points of high symmetry.", "Aligned by the mean electrostatic potential, HSE06's valence-band top lies 0.65 eV below r²SCAN's, and its conduction-band bottom 0.16 eV above r²SCAN's, whose gap is 0.38 eV with the supercell's settings. These values leave out spin–orbit coupling, which narrows the ground state's gap by 0.02 eV. Unless it is said below, a deep level stays put while those edges move, so its depth changes by that edge's shift.", "The level (+1/0) is shallow: no deeper state of its electron was found by a search that began in PBEsol, and a hydrogen-like model with a calculated band mass of 0.13 free-electron masses binds it by roughly 0.01 eV.", "At a charge of +1, it has 4 S at 2.42 Å, where Cu had 4 S at 2.30 Å.", "These energies put the crystal 1 meV per atom above its competing phases of other formulas, which is within the functional's error, so it is taken as level with them, which narrows the chemical potentials' range or fixes them.", "At a charge of −1 the extra electrons spread widely from each of the search's usual starting structures that settled in PBEsol, whose conduction band lies too low. So four distorted starting structures were relaxed again at a k-point where that band lies 0.40 eV higher. None gave a settled structure with those electrons localised in the gap. A DX centre isn't ruled out.", "With the Fermi level less than 0.10 eV above the valence-band top its energy is below zero, so it would form until it had pushed the Fermi level back.", "Another form of this crystal is 2 meV per atom lower, so this one may be unstable to a distortion that this supercell can't hold."]}, "run_times": {"this_property": ["Our DFT code, r²SCAN single point (16 atoms, 36 k-points): 14 s on 4 vCPUs (AMD EPYC).", "Our DFT code, HSE06 single point with band energies (16 atoms, 54 k-points, bands at 1 k-point): 3.7 min on 16 vCPUs (AMD EPYC).", "Our DFT code, r²SCAN single point with band energies (16 atoms, 64 k-points, bands at 4 k-points): 24 s on 4 vCPUs (AMD EPYC).", "Our DFT code, r²SCAN DFPT permittivity and Born charges with their ground state (16 atoms, 36 k-points): 5.1 min on 16 vCPUs (AMD EPYC).", "Our DFT code, r²SCAN DFPT Γ-point phonons with their ground state (16 atoms, 36 k-points): 39 min on 16 vCPUs (AMD EPYC).", "pydefect, finite-size charge corrections, 10 runs: 2 s each on 4 vCPUs, summing to 20 s.", "Its runs, timed or not, include those on the perfect crystal, and any on an element, but not those behind its hull of competing phases."]}}